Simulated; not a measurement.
{"formula": "TaMo", "space_group": "Cmmm", "property": "relaxed structure and formation energy", "method": {"name": "r²SCAN", "program": "dft", "known_error": "On alloys and other crystals with few anions or none in our tests, it missed measured formation enthalpies by 0.05 eV per atom and volumes by 1.5% on average. Its competing phases and elements may have used any of our builds. Put on one zero, their energies agreed within 0.13 meV per atom in nine of ten, but about one magnetic run in fifty ended in another state."}, "notes": ["A learned potential took the relaxation's first steps, and DFT finished it. No distortion of lower symmetry was looked for, except any that an order of spins or orbitals brings, so the crystal may be unstable against one.", "The values with spin–orbit coupling rest on a further run, with no atom moved. All the others leave it out.", "The hull is built from a list of measured and predicted phases of these elements, in the same method. Most of those were relaxed by a learned potential and then loosely by DFT, which in a few left the potential's cell as it was.", "In our tests the cohesive energies of 22 transition metals missed by 0.4 eV per atom on average, and a compound carries its elements' errors in proportion.", "The states at the Fermi level are averaged over about 0.1 eV.", "The formation energy is relative to bcc Ta and bcc Mo.", "The relaxed crystal is itself among the listed phases, one from the Materials Project."], "caution": "Some of these results are doubtful; see the notes after them.", "structure": {"cell": {"a": 3.221, "b": 4.661, "c": 4.447}, "sites": [["Ta", "2a", 0, 0, 0], ["Mo", "2c", 0.5, 0, 0.5]], "relaxed_in": "r²SCAN", "before_relaxation": {"source": "a calculated one from the Materials Project", "space_group": "Cmmm", "cell": {"a": 3.219, "b": 4.659, "c": 4.46}, "sites": [["Ta", "2a", 0, 0, 0], ["Mo", "2c", 0.5, 0, 0.5]]}}, "values": {"formation_energy_eV_per_atom": -0.105, "energy_above_hull_meV_per_atom": 94, "cohesive_energy_eV_per_atom": 6.9, "band_gap_eV": 0.0, "states_at_fermi_level_per_eV_per_atom": 0.7, "unenhanced_sommerfeld_coefficient_mJ_per_K2_per_mol_of_atoms": 1.66, "density_g_per_cm3": 13.77, "volume_Å3_per_atom": 16.69, "magnetic_order": "none", "formation_energy_with_spin_orbit_eV_per_atom": -0.109, "band_gap_with_spin_orbit_eV": 0.0, "states_at_fermi_level_with_spin_orbit_per_eV_per_atom": 0.72, "dimensions_of_bonding": 3, "is_polar": false, "nearest_neighbours_Å": {"Ta–Mo": 2.75}, "neighbours": {"Ta": "8 Mo (4 at 2.75 and 4 at 3.22 Å) and 6 Ta (4 at 2.83 and 2 at 3.22 Å)", "Mo": "8 Ta (4 at 2.75 and 4 at 3.22 Å) and 6 Mo (4 at 2.83 and 2 at 3.22 Å)"}, "lowest_mixture_of_other_formulas": [{"formula": "Ta5Mo4", "space_group": "P-3m1", "share_of_atoms": 0.562, "formation_energy_eV_per_atom": -0.185, "structure_is_by_analogy": true}, {"formula": "Ta3Mo4", "space_group": "I4/mmm", "share_of_atoms": 0.438, "formation_energy_eV_per_atom": -0.199, "structure_is_from": "Alexandria"}], "energy_above_that_mixture_meV_per_atom": 86}, "notes_on_the_results": {"notes": ["The crystal lies 94 meV per atom above another structure of this formula, one from OQMD in space group Pm-3m. That structure has a formation energy of −0.199 eV per atom and 16.7 Å³ per atom, and is listed with 2 atoms in its primitive cell. On its own mesh of k-points, that structure's gap is zero in r²SCAN.", "No lower state came from starting with parallel or opposed spins."]}, "run_times": {"relaxation_and_ground_state": ["r²SCAN single point, 18 runs: from 4 s (2 atoms, 1,680 k-points, light settings) to 21 s (4 atoms, 1,024 k-points, spin-polarised, light settings) on 4 vCPUs, summing to 3.3 min.", "r²SCAN relaxation, 2 runs (2 atoms): 27 s (2,916 k-points, 6 steps) and 31 s (6,272 k-points, 5 steps) on 4 vCPUs (Intel Xeon).", "r²SCAN single point with band energies (2 atoms, 1,372 k-points, bands at 915 k-points): 8 s on 4 vCPUs (Intel Xeon 6975P-C).", "r²SCAN single point with density of states (2 atoms, 5,200 k-points): 15 s on 4 vCPUs (Intel Xeon 6975P-C).", "r²SCAN+SOC single point with density of states (2 atoms, 5,200 k-points): 22 s on 4 vCPUs (AMD EPYC 9R45).", "Together these used 20 vCPU-minutes."]}}